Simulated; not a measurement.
{"formula": "FeNiIr2", "space_group": "I4/mmm", "property": "Bader charges", "method": {"name": "r²SCAN, with Bader's analysis of the density", "program": "our DFT code", "known_error": "In our tests on over 100 crystals, our DFT code's and VASP's mean charges of an element differed by 0.01 e in the median, and by about 0.3 e at most, in perchlorates, where our DFT code's match a calculation with all the electrons."}, "notes": ["A Bader charge is not an oxidation state: in a salt it's usually smaller, and in an alloy it also counts how the atoms share the space.", "Our own script averages the atoms' charges, and gives any maximum of the density on a bond between two like atoms of a non-metal or metalloid to those atoms.", "Electrons between the atoms, as in an electride, count as an atom's unless the density has a maximum there.", "The values leave out spin–orbit coupling.", "The remaining notes are on the crystal's structure and ground state.", "r²SCAN puts the magnetic metals Cr, Fe and Co too low in energy beside many of their compounds, so one that has been made can seem unstable, most of all where that element is among its competing phases.", "r²SCAN can give a metal moments that are too large, or that the real one lacks, and can choose the wrong order."], "caution": "The crystal's structure or ground state is in some doubt; see the notes after the results.", "structure": {"cell": {"a": 3.832, "c": 7.005}, "sites": [["Fe", "2a", 0, 0, 0], ["Ni", "2b", 0, 0, 0.5], ["Ir", "4d", 0, 0.5, 0.25]], "relaxed_in": "r²SCAN", "starting_structure": "a calculated one from the Alexandria database"}, "values": {"mean_charges_e": {"Fe": 0.81, "Ni": 0.27, "Ir": -0.54}, "mean_basin_volumes_Å3": {"Fe": 9.2, "Ni": 9.8, "Ir": 16.2}}, "ground_state": {"method": "r²SCAN", "program": "our DFT code", "energy_above_hull_meV_per_atom": 32, "magnetic_order": "antiferromagnetic"}, "notes_on_the_results": {"notes": ["The remaining notes are on the crystal's structure and ground state.", "A non-collinear magnetic order, of which none was calculated, is likely to be lower."]}, "run_times": {"this_property": ["Our DFT code, r²SCAN single point with Bader charges (8 atoms, 810 k-points, spin-polarised): 27 s on 16 vCPUs (Intel Xeon)."]}}